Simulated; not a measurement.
{"formula": "Pb3P4O13", "space_group": "P-1", "property": "Bader charges", "method": {"name": "r²SCAN, with Bader's analysis of the density", "program": "our DFT code", "known_error": "In our tests on over 100 crystals, our DFT code's and VASP's mean charges of an element differed by 0.01 e in the median, and by about 0.3 e at most, in perchlorates, where our DFT code's match a calculation with all the electrons."}, "notes": ["Sites are numbered by element in the order of the structure's list, and are given only where an element's atoms differ by 0.05 e or more.", "A Bader charge is not an oxidation state: in a salt it's usually smaller, and in an alloy it also counts how the atoms share the space.", "Our own script averages the atoms' charges, and gives any maximum of the density on a bond between two like atoms of a non-metal or metalloid to those atoms.", "The values leave out spin–orbit coupling.", "The remaining notes are on the crystal's structure and ground state.", "The gap in r²SCAN is typically 20 to 30% too narrow, by our tests.", "With spin–orbit coupling a gap in r²SCAN is usually too narrow, so it needn't be nearer the real one than the gap without."], "caution": "The crystal's structure or ground state is in some doubt; see the notes after the results.", "values": {"mean_charges_e": {"Pb": 1.57, "P": 3.86, "O": -1.55}, "charges_of_unlike_sites_e": {"O1": -1.54, "O2": -1.52, "O3": -1.52, "O4": -1.53, "O5": -1.52, "O6": -1.61, "O7": -1.61, "O8": -1.62, "O9": -1.54, "O10": -1.54, "O11": -1.53, "O12": -1.53, "O13": -1.54}, "mean_basin_volumes_Å3": {"Pb": 21.5, "P": 2.8, "O": 15.5}}, "structure": {"cell": {"a": 7.371, "b": 7.857, "c": 10.224, "alpha": 102.07, "beta": 104.26, "gamma": 94.49}, "sites": [["Pb", "2i", 0.1933, 0.2307, 0.1495], ["Pb", "2i", 0.2542, 0.0218, 0.7707], ["Pb", "2i", 0.2934, 0.7729, 0.384], ["P", "2i", 0.1377, 0.4594, 0.8622], ["P", "2i", 0.1673, 0.1968, 0.4908], ["P", "2i", 0.3142, 0.8055, 0.0326], ["P", "2i", 0.3617, 0.5351, 0.6636], ["O", "2i", 0.0386, 0.1754, 0.582], ["O", "2i", 0.0374, 0.4849, 0.2182], ["O", "2i", 0.0745, 0.1483, 0.3353], ["O", "2i", 0.1165, 0.2832, 0.8952], ["O", "2i", 0.1574, 0.8872, 0.9465], ["O", "2i", 0.2279, 0.5982, 0.0054], ["O", "2i", 0.2353, 0.4083, 0.5239], ["O", "2i", 0.3001, 0.4632, 0.7841], ["O", "2i", 0.321, 0.7167, 0.6583], ["O", "2i", 0.3467, 0.1112, 0.5291], ["O", "2i", 0.3448, 0.8792, 0.1875], ["O", "2i", 0.4349, 0.4938, 0.3155], ["O", "2i", 0.4934, 0.8103, 0.9877]], "relaxed_in": "r²SCAN", "starting_structure": "a measured one from the Crystallography Open Database"}, "ground_state": {"method": "r²SCAN", "program": "our DFT code", "energy_above_hull_meV_per_atom": 0, "magnetic_order": "none"}, "notes_on_the_results": {"notes": ["The remaining notes are on the crystal's structure and ground state.", "The ground state's band edges weren't searched for again with spin–orbit coupling, so its gap with that may be too wide."]}, "run_times": {"this_property": ["Our DFT code, r²SCAN single point with Bader charges (40 atoms, 80 k-points): 46 s on 16 vCPUs (AMD EPYC)."]}}